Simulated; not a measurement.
{"fragment": "SiCH3", "formula": "SiCH3", "covered_by": "Si*, 18 in the cell, or 11.8 a nm²", "face": "TaSi₂(10-12)", "about": "Part of a network of reactions for the thermal atomic layer deposition of TaSi2 on itself. The slab was cut from the crystal at rev-vdW-DF2's lattice (a = 4.800, c = 6.586 Å), and is 7.6 Å thick, with its lowest 52% of atoms held and Si outermost. In rev-vdW-DF2 it had the lowest surface energy of 24 endings of 6 low-index faces that aren't polar, each in its smallest cell, at chemical potentials midway between those of the film's equilibria with its two neighbouring solids. In rev-vdW-DF2's tests of this slab with Cl, CO and an adatom, a finer k-mesh than the energies' moved an energy of adsorption by up to 0.009 eV (0.6%), a wider cell (where the site was the same) by 0.01 eV (0.7%), and more held layers by 0.06 eV (3.8%), where the percentages are of those energies' mean size.", "method": "Plane-wave PAW DFT in our DFT code. rev-vdW-DF2 made the structures and vibrations, from starts that learned potentials proposed, and r²SCAN+rVV10, optB88-vdW and RPBE are single points on those structures. optB88-vdW is close kin to rev-vdW-DF2, so their agreement shows little. RPBE has no dispersion, so it binds large fragments too weakly, to the slab and to each other. A star marks what is adsorbed. Energies are electronic, with no zero-point energy unless they say so. PET-MAD ran with D3 dispersion. The slab is Ta27Si60, with its lowest 45 atoms held, in a cell of 1.53 nm² by 25 Å, with a dipole correction. Its k-mesh is 2×2 shifted for structures and 3×3 shifted for energies, which are extrapolated from a Gaussian smearing of 0.2 eV. Each energy had a search for lower electronic states. rev-vdW-DF2's also tested for a magnet, and the other methods have spin only where it found one. In a bond or a structure the slab's atoms are marked (s) and the layer's (l), and z is from the slab's highest atom under the layer alone. Atoms count as bonded within 1.22 times the sum of their covalent radii plus 0.1 Å, and hollows of different stacking aren't told apart. Wavenumbers are with the slab held still, so by the reduced mass the stretch of a bond to one of its atoms is too low, by up to about half where that atom is much the lighter. The layer is held still too, so the stretch of a heavy atom's bond to one of its light atoms can be several times too low. The layer serves as the surface. Its atoms stay near their places in the lowest arrangement found in which all touch the slab, and none of the slab's moves by over about 1.8 Å. Each energy is taken against that layer alone. Whatever the equation names is added to the whole layer. Whether such a layer would form, or last at a process's temperature, isn't tested here.", "the_layer_alone_in_rev-vdW-DF2": {"copies_by_their_bonds": {"Si to 1 Si and 1 Ta": 5, "Si to 3 Si and 1 Ta": 4, "Si to 2 Si and 2 Ta": 4, "Si to 1 Si": 2, "Si to 4 Si and 2 Ta": 1, "Si to 1 Si and 2 Ta": 1, "no bond to the slab": 1}, "contacts_of_bonding_length_between_copies": {"Si–Si": 20}, "it_rebuilds_the_face": "It moves atoms of the slab by up to about 1.6 Å."}, "known_errors": ["Against 9 binding energies of H, O and small molecules on Ru, Rh and Ir, derived from measurements, the mean absolute error was 0.33 eV (29% of the mean size) in rev-vdW-DF2, 0.49 (43%) in r²SCAN+rVV10, 0.33 (29%) in optB88-vdW and 0.29 (25%) in RPBE. In rev-vdW-DF2, all of them were too strong. RPBE's error is mostly that of NH₃ and two alkanes, which it binds too weakly or not at all. In rev-vdW-DF2, 7 differences between them of over 0.2 eV (0.61 on average) were 25% off, and 100% had the right sign. So rev-vdW-DF2 missed our pass mark (0.2 eV and 25%, with differences under 50% off and 85% right in sign). Trends between faces are barely tested. No measured case had a halogen, a precursor or a large ligand, or was on Mo or a compound.", "That check is of clean faces. Among spectators only two values were checked, water's binding among O on Ru and CO's barrier to burning among O on Rh (with 0.44 of a layer, against the measured 0.5), and the mean absolute error was 0.18 eV (20% of the mean size) in rev-vdW-DF2, 0.33 (37%) in r²SCAN+rVV10, 0.18 (21%) in optB88-vdW and 0.27 (30%) in RPBE. These are too few for a pass.", "A lower arrangement may exist. A fragment that is no step's reactant has seldom had such a start.", "Of 161 random states and tops on covered faces, a search twice as long from another seed found one lower by over 0.1 eV for 29 (18%), by 1.12 eV at most, and only a higher one for 25. It found one for 1 of the 2 that had none.", "In 14 random cases with no spin in the narrower cells, VASP's r²SCAN+rVV10 gave the saddles' heights over their two ends within 0.008 eV of this program's on average (1.0% of their mean size), and 0.04 eV at worst."], "search": "The learned potential PET-MAD relaxed 40 starts, and then 16 changes to the lowest. Another learned potential relaxed the lowest again, with more starts. DFT relaxed 4 of the proposed structures.", "reaction": "CH4(g) + SiH4(g) → SiCH3* + 2.5 H2(g)", "its_energy_eV": {"covered": {"rev-vdW-DF2": -0.24, "r²SCAN+rVV10": -0.3, "optB88-vdW": -0.11, "RPBE": 0.24, "range": "0.54 eV, 243% of their mean size (0.19 eV without RPBE)", "signs": "differ, but only by RPBE's"}, "clean": {"rev-vdW-DF2": -0.57, "r²SCAN+rVV10": -0.57, "optB88-vdW": -0.42, "RPBE": -0.04}}, "rise_from_the_clean_face_eV": {"rev-vdW-DF2": 0.34, "r²SCAN+rVV10": 0.26, "optB88-vdW": 0.31, "RPBE": 0.28, "range": "0.08 eV, 27% of their mean size (0.08 eV without RPBE)", "signs": "agree"}, "in_rev-vdW-DF2": {"bonded": "Si to 3 Si", "bonded_on_the_clean_face": "Si to 2 Si and 2 Ta", "bonds_to_the_slab_Å": {"Si5–Si(l)": [2.34, 2.36, 2.37]}, "own_bonds_Å": {"C1–H2": 1.1, "C1–H3": 1.1, "C1–H4": 1.1, "C1–Si5": 1.89}, "bader_charge_e": 0.2, "bader_charges_e": {"C1": -0.71, "H2": 0.03, "H3": 0.03, "H4": 0.03, "Si5": 0.82}, "work_function_eV": {"the_layer_alone": 4.92, "with_it": 4.52}, "wavenumbers_cm-1": "88 115 125 223 284 321 681 745 761 1220 1395 1399 2942 3021 3026", "structure_Å": "C1 0.00 0.00 3.21; H2 -1.09 -0.08 3.06; H3 0.35 -0.87 3.78; H4 0.21 0.91 3.79; Si5 0.88 0.07 1.54; Si(l) 3.24 -0.10 1.53; Si(l) 0.72 -1.77 0.10; Si(l) 0.09 1.28 -0.32"}, "doubts": ["Some of these results are doubtful; see the notes after them."], "notes_on_the_results": {"doubts": ["SiCH3* moves distant atoms of the slab or the layer by up to 1.03 Å, so its energy may include a change of the face itself."]}, "run_times": ["a search for a fragment's layers with the learned potential PET-MAD (120 atoms): 3,167 s on 16 vCPUs (AMD EPYC).", "anneals by molecular dynamics, and relaxations with a learned potential, and not DFT (105 atoms): 94 s on one shared H100.", "relaxations with a learned potential, and not DFT, 2 runs (105 to 110 atoms): 2 to 16 s each on one shared H100.", "rev-vdW-DF2 relaxation of a slab in our DFT code, 9 runs (105 to 110 atoms): 73 to 556 s each on 16 vCPUs (AMD EPYC, Intel Xeon).", "rev-vdW-DF2 single point on a slab in our DFT code, with a search for lower electronic states, 4 runs (105 to 110 atoms): 61 to 700 s each on 16 vCPUs (AMD EPYC, Intel Xeon).", "a search for a fragment's poses with the learned potential PET-MAD (110 atoms): 307 s on 16 vCPUs (AMD EPYC).", "r²SCAN+rVV10 single point on a slab in our DFT code, with a search for lower electronic states, 2 runs (105 to 110 atoms): 172 to 451 s each on 16 vCPUs (AMD EPYC, Intel Xeon).", "optB88-vdW single point on a slab in our DFT code, with a search for lower electronic states, 2 runs (105 to 110 atoms): 97 to 258 s each on 16 vCPUs (AMD EPYC, Intel Xeon).", "RPBE single point on a slab in our DFT code, with a search for lower electronic states, 2 runs (105 to 110 atoms): 51 to 103 s each on 16 vCPUs (AMD EPYC).", "rev-vdW-DF2 force constants of an adsorbate by finite differences in our DFT code (110 atoms): 780 s on 16 vCPUs (AMD EPYC)."]}